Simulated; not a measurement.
{"formula": "RbP2IO8", "space_group": "C2/m", "property": "relaxed structure and formation energy", "method": {"name": "r²SCAN", "program": "dft", "known_error": "On oxides and halides in our tests, it missed measured formation enthalpies by 0.07 eV per atom and volumes by 1% on average. Its competing phases and elements may have used any of our builds. Put on one zero, their energies agreed within 0.13 meV per atom in nine of ten, but about one magnetic run in fifty ended in another state."}, "notes": ["A learned potential took the relaxation's first steps, and DFT finished it. No distortion of lower symmetry was looked for, except any that an order of spins or orbitals brings, so the crystal may be unstable against one.", "The values with spin–orbit coupling rest on a further run, with no atom moved. All the others leave it out.", "The hull is built from a list of measured and predicted phases of these elements, in the same method. Most of those were relaxed by a learned potential and then loosely by DFT, which in a few left the potential's cell as it was.", "A label such as O1 counts that element's sites, in the structure's order.", "Our list of phases has no other structure of this formula, so none was compared.", "The gap in r²SCAN is typically 20 to 30% too narrow, by our tests.", "With spin–orbit coupling a gap in r²SCAN is usually too narrow, so it needn't be nearer the real one than the gap without."], "structure": {"cell": {"a": 8.272, "b": 5.333, "c": 8.547, "beta": 95.64}, "sites": [["Rb", "2a", 0, 0, 0], ["P", "4i", 0.3742, 0, 0.6992], ["I", "2c", 0, 0, 0.5], ["O", "4i", 0.2488, 0, 0.5492], ["O", "4i", 0.3094, 0, 0.854], ["O", "8j", 0.0152, 0.2639, 0.3201]], "relaxed_in": "r²SCAN", "before_relaxation": {"source": "a calculated one from the Alexandria database", "space_group": "C2/m", "cell": {"a": 8.45, "b": 5.37, "c": 8.733, "beta": 94.73}, "sites": [["Rb", "2a", 0, 0, 0], ["P", "4i", 0.3684, 0, 0.6983], ["I", "2c", 0, 0, 0.5], ["O", "4i", 0.2432, 0, 0.5535], ["O", "4i", 0.3071, 0, 0.8533], ["O", "8j", 0.0227, 0.2633, 0.3227]]}}, "values": {"formation_energy_eV_per_atom": -1.675, "energy_above_hull_meV_per_atom": 32, "cohesive_energy_eV_per_atom": 4.3, "band_gap_eV": 2.96, "gap_is_direct": false, "least_direct_gap_eV": 3.21, "density_g_per_cm3": 3.56, "volume_Å3_per_atom": 15.63, "magnetic_order": "none", "formation_energy_with_spin_orbit_eV_per_atom": -1.668, "band_gap_with_spin_orbit_eV": 2.69, "least_direct_gap_with_spin_orbit_eV": 2.87, "dimensions_of_bonding": 3, "is_polar": false, "nearest_neighbours_Å": {"P–O": 1.48, "I–O": 2.06, "Rb–O": 2.96}, "neighbours": {"Rb": "10 O (2 at 2.96, 4 at 3.07 and 4 at 3.28 Å)", "P": "4 O (1 at 1.48 and 3 at 1.57 Å)", "I": "6 O (2 at 2.06 and 4 at 2.10 Å) [IO₆ octahedron, angles 84 to 96°]", "O1": "1 P at 1.57 Å and 1 I at 2.06 Å (P–O–I 137°)", "O2": "1 P at 1.48 Å and 3 Rb (1 at 2.96 and 2 at 3.28 Å)", "O3": "1 P at 1.57 Å, 1 I at 2.10 Å (P–O–I 134°) and 1 Rb at 3.07 Å"}, "lowest_mixture_of_other_formulas": [{"formula": "P2I2O9", "space_group": "Cc", "share_of_atoms": 0.542, "formation_energy_eV_per_atom": -1.267, "structure_is_by_analogy": true}, {"formula": "RbPO3", "space_group": "P2_1/c", "share_of_atoms": 0.417, "formation_energy_eV_per_atom": -2.446, "structure_is_from": "the Materials Project"}, {"formula": "O2", "space_group": "C2/m", "share_of_atoms": 0.042, "formation_energy_eV_per_atom": -0.028, "structure_is_from": "the Materials Project"}], "energy_above_that_mixture_meV_per_atom": 32}, "notes_on_the_results": {"notes": ["Through its 4 O, P shares corners with 3 I. Through its 6 O, I shares corners with 6 P. That count leaves out Rb.", "The formation energy is relative to bcc Rb, black P (measured enthalpies usually start from red P or else from white P, which lies higher), solid I₂ and O₂ molecules.", "No moments survive from a start with parallel spins.", "The band gap is indirect, from a point near k = (0, 0.39, 0.5) to the zone-boundary point k = (1, 0, −0.5). The least direct gap lies at a point near k = (0.11, 0.44, 0.33). Here k is in the reciprocal axes of the conventional cell."]}, "run_times": {"relaxation_and_ground_state": ["The learned potential PET-MAD, first guess at the structure, which DFT may not use (12 atoms): 13 s on 4 vCPUs (AMD EPYC).", "r²SCAN single point, 3 runs (12 atoms): from 5 s (36 k-points) to 22 s (243 k-points) on 4 vCPUs, summing to 40 s.", "r²SCAN relaxation (12 atoms, 50 k-points, 6 steps): 15 s on 4 vCPUs (Intel Xeon).", "r²SCAN single point with band energies (12 atoms, 50 k-points, bands at 102 k-points): 9 s on 16 vCPUs (Intel Xeon).", "r²SCAN single point with band energies, 2 runs (12 atoms, 50 k-points): 9 s (bands at 10 k-points) and 11 s (bands at 62 k-points) on 4 vCPUs.", "r²SCAN+SOC single point with band energies, 2 runs (12 atoms, 36 k-points): 6 s (bands at 13 k-points) and 9 s (with a search for the band edges over many further k-points) on 16 vCPUs (Intel Xeon).", "Together these used 12 vCPU-minutes."]}}